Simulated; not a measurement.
{"formula": "Tl2Ag2ThTe4", "space_group": "C2/m", "property": "effective masses", "method": {"name": "r²SCAN+rVV10 without spin–orbit coupling or phonons, as the bare bands' conductivity masses, averaged over each edge's carriers at 300 K", "program": "The DFT code and BoltzTraP2 26.3.1", "known_error": "We have no test on the bands of thorium, whose masses depend strongly on the functional."}, "notes": ["A carrier's mass is the harmonic mean over directions.", "The distance to the next band is the least at one k-point, among the states within 0.1 eV of the edge.", "In reality an actinide's 5f bands are much changed by spin–orbit coupling and by correlation, which are left out, so the figures for any edge that is made of them are only a rough guide.", "The remaining notes are on the crystal's structure and ground state.", "r²SCAN+rVV10 puts Cu's and Ag's filled d levels too high, so such a compound's gap is typically 0.6 to 1.1 eV too narrow, and can close."], "structure": {"cell": {"a": 16.079, "b": 4.492, "c": 8.415, "beta": 111.1}, "sites": [["Tl", "4i", 0.1339, 0, 0.5752], ["Ag", "4i", 0.3124, 0, 0.0028], ["Th", "2a", 0, 0, 0], ["Te", "4i", 0.2053, 0, 0.2181], ["Te", "4i", 0.4861, 0, 0.2494]], "relaxed_in": "r²SCAN+rVV10", "starting_structure": "a calculated one from the Alexandria database"}, "values": {"electron_mass_mₑ": 0.68, "electron_masses_by_direction_mₑ": {"at 7° from c": 0.48, "along b": 0.5, "at 7° from the normal to the bc plane": 3.2}, "electron_density_of_states_mass_mₑ": 0.81, "effective_density_of_conduction_states_at_300_K_per_cm3": 1.8e+19, "conduction_bottom_at": "Γ", "distance_to_the_next_conduction_band_eV": 0.73, "hole_mass_mₑ": 1.1, "hole_masses_by_direction_mₑ": {"along b": 0.55, "at 17° from [10−1]": 1.8, "at 20° from [101]": 3.0}, "hole_density_of_states_mass_mₑ": 1.3, "effective_density_of_valence_states_at_300_K_per_cm3": 3.6e+19, "valence_top_at": "Γ", "distance_to_the_next_valence_band_eV": 0.21}, "ground_state": {"method": "r²SCAN+rVV10", "program": "dft", "energy_above_hull_meV_per_atom": 12, "magnetic_order": "none"}, "notes_on_the_results": {"notes": ["The remaining notes are on the crystal's structure and ground state.", "The crystal lies 12 meV per atom above another structure of this formula, one from our own calculations in space group C2/m too but with its atoms arranged differently."]}, "run_times": {"this_property": ["r²SCAN+rVV10 single point with band energies, 5 runs (9 atoms, 36 k-points): from 12 s (bands at 58 k-points) to 23 s (bands at 288 k-points) on 16 vCPUs (Intel Xeon), summing to 95 s.", "r²SCAN+rVV10 single point with band energies (9 atoms, 36 k-points, bands at 14 k-points): 17 s on 4 vCPUs (Intel Xeon).", "BoltzTraP2, band interpolation and Boltzmann transport (9 atoms, 3 bands, 590 irreducible k-points): 19 s on 4 vCPUs (AMD EPYC).", "Together these used 28 vCPU-minutes."]}}